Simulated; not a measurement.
{"material": "amorphous Al₇₆Y₂₄ oxide", "family": "amorphous high-κ oxides", "design": {"base": "Al", "second": "Y", "second_percent": 24, "third": null, "third_percent": 0, "fourth": null, "fourth_percent": 0, "nitrogen": 0}, "nominal_atomic_percent": {"Al": 30.4, "O": 60.0, "Y": 9.6}, "method": "One cell of this glass, which learned potentials quenched from the melt and DFT then relaxed. One cell's values scatter about the glass's. Springs kept the hot anions from pairing. So fast a quench leaves more disorder than a real glass has, and the composition may really crystallise or unmix. VASP then calculated the cells in r²SCAN+rVV10 at one k-point, without spin. A cell counts as relaxed if no force is over 0.15 eV/Å. A learned potential proposes how the ions follow a strain or a field, and directions in which it slides are pinned. That can leave one cell's modulus a fifth too high. The moduli are Voigt's averages, an upper bound. Neighbours are counted within 1.32 times the cation's usual distance to its three nearest anions, and their means are over the cations. The mean bond length averages each kind of bond's median. The formation energy is from the elements' crystals and molecules, whose runs had their own cutoff and k-meshes, with no correction. The electrons' responses are plain r²SCAN's. The spectrum is of independent electrons on a finer mesh, with the empty bands raised by HSE06's shift. Tauc's line is fitted where α is 30,000 to 200,000 per cm, and no gap is given where it ends well below the cells' lowest transitions. The index is at 633 nm, from ε∞ in a finite field, with that spectrum's dispersion.", "check_against_measurements": {"summary": "Against measurements on dense films and bulk glasses of oxides and oxynitrides, this method's mean error, and its root-mean-square error in a change, were: density 1% low and 5% (45 cases); Young's modulus 18% low and 21% (29 cases); index 1% high and 3% (34 cases); dielectric constant κ 3% low and 37% (76 cases); Tauc gap 13% low and 23% (31 cases, and 1 with no value). Over amorphous materials of all sorts, they were 1% high and 2% for 50 bond lengths, and 1% high and 13% for 53 coordination numbers. No formation energy or thermal conductivity was compared.", "properties": {"density": {"bar": "met", "least_change_taken_as_resolved": "12%"}, "Young's modulus": {"bar": "missed, with an error in a change of 21% (23% among films), against a bar of 11% and 64% for predicting no change", "least_change_taken_as_resolved": "26%"}, "refractive index": {"bar": "missed, with an error in a change of 4.1% among films, against a bar of 3.5% and 19% for predicting no change", "least_change_taken_as_resolved": "7%"}, "dielectric constant κ": {"bar": "missed, with an error in a change of 37% (45% among films), against a bar of 15% and 90% for predicting no change", "least_change_taken_as_resolved": "57%"}, "Tauc gap": {"bar": "missed, with an error in a change of 23%, against a bar of 9% and 39% for predicting no change", "least_change_taken_as_resolved": "26%"}, "mean bond length": {"bar": "missed, with an error in a change of 2.7% among films, against a bar of 2% and 22% for predicting no change", "least_change_taken_as_resolved": "4%"}, "mean coordination number": {"bar": "missed, with an error in a change of 13% (15% among films), against a bar of 10% and 69% for predicting no change", "least_change_taken_as_resolved": "17%"}}}, "atoms_in_the_cell": {"Al": 31, "O": 60, "Y": 9}, "density_g_per_cm3": 3.59, "youngs_modulus_gpa": 138.298, "mean_coordination": 4.925, "mean_bond_length_angstrom": 1.944, "formation_energy_ev_per_atom": -3.349, "static_dielectric_constant": 9.764, "refractive_index": 1.734, "tauc_gap_ev": 5.754, "bulk_modulus_gpa": 108.476, "shear_modulus_gpa": 53.707, "electronic_dielectric_constant": 2.951, "hse06_gap_between_levels_at_gamma_ev": 5.376, "failures": [], "structure_from_the_learned_potential": {"cubic_cell_side_angstrom": 10.646, "positions_angstrom": {"Al": [[2.029, 2.655, 8.232], [8.964, 8.609, 8.36], [9.967, 0.8, 9.053], [0.335, 6.055, 3.046], [7.545, 8.603, 2.199], [9.775, 4.432, 5.761], [4.48, 9.492, 2.602], [5.847, 7.7, 4.632], [5.878, 9.308, 0.213], [1.367, 10.16, 0.441], [7.035, 1.253, 10.242], [5.621, 8.648, 7.755], [7.859, 2.09, 7.313], [9.933, 1.789, 4.27], [4.722, 6.29, 8.96], [1.923, 0.621, 2.857], [4.681, 2.037, 3.74], [5.674, 0.913, 6.606], [6.904, 4.639, 4.227], [10.468, 7.161, 5.85], [7.411, 2.56, 2.409], [3.182, 6.724, 3.608], [0.138, 8.61, 2.965], [8.911, 0.076, 1.024], [3.537, 0.267, 8.524], [10.537, 7.253, 0.265], [2.77, 1.569, 5.661], [3.158, 8.358, 10.226], [1.33, 3.293, 3.545], [5.056, 3.178, 8.884], [7.526, 6.907, 9.9]], "O": [[6.353, 8.647, 6.031], [8.102, 4.922, 5.425], [7.369, 7.963, 3.791], [7.306, 4.375, 2.53], [5.622, 2.32, 2.241], [5.962, 5.915, 10.106], [10.34, 8.599, 4.676], [10.354, 0.1, 0.005], [7.649, 10.149, 10.563], [3.623, 2.015, 8.971], [1.699, 4.287, 8.892], [10.59, 5.479, 7.022], [4.916, 10.309, 7.584], [6.162, 9.743, 2.131], [3.815, 5.814, 2.214], [4.526, 1.26, 5.371], [1.211, 7.814, 6.761], [5.399, 0.324, 10.216], [8.128, 1.69, 1.054], [2.366, 0.679, 7.226], [9.921, 10.027, 8.021], [7.367, 0.655, 6.354], [8.3, 2.026, 3.771], [1.936, 0.382, 4.672], [8.147, 5.611, 8.77], [7.221, 8.18, 8.51], [10.306, 5.873, 4.622], [0.125, 3.282, 4.868], [4.022, 8.897, 1.044], [10.054, 7.214, 2.008], [2.572, 9.978, 9.621], [3.833, 3.782, 0.281], [3.003, 2.813, 3.996], [4.341, 8.173, 3.822], [9.255, 7.773, 9.871], [4.495, 4.659, 8.102], [4.899, 8.424, 9.454], [3.857, 0.494, 2.878], [7.018, 7.765, 0.761], [9.025, 9.625, 2.414], [6.149, 2.845, 10.209], [5.852, 5.956, 4.89], [0.109, 5.574, 10.548], [1.144, 9.808, 2.246], [2.132, 1.032, 1.038], [9.016, 7.837, 6.708], [6.033, 2.451, 7.503], [2.97, 5.877, 5.197], [0.544, 1.801, 2.972], [0.424, 2.087, 8.726], [1.57, 7.321, 3.228], [1.347, 8.253, 0.161], [9.89, 0.48, 5.388], [9.083, 3.256, 7.011], [5.708, 3.368, 4.524], [3.06, 6.653, 9.523], [8.327, 1.549, 8.951], [2.586, 3.121, 6.586], [1.13, 4.626, 2.455], [5.066, 6.974, 7.38]], "Y": [[4.313, 4.353, 5.809], [7.31, 6.351, 6.898], [4.124, 1.656, 0.7], [10.002, 4.291, 8.867], [8.314, 9.627, 5.136], [2.204, 5.108, 0.433], [2.099, 5.949, 7.4], [0.85, 9.959, 6.274], [5.492, 4.779, 1.24]]}}, "structure_relaxed_by_dft": {"cubic_cell_side_angstrom": 10.63, "positions_angstrom": {"Al": [[2.02, 2.625, 8.199], [8.962, 8.572, 8.327], [9.944, 0.783, 9.031], [0.321, 6.034, 3.026], [7.539, 8.565, 2.211], [9.753, 4.422, 5.755], [4.465, 9.466, 2.609], [5.827, 7.691, 4.645], [5.859, 9.279, 0.238], [1.353, 10.162, 0.448], [7.017, 1.236, 10.235], [5.614, 8.662, 7.732], [7.825, 2.113, 7.325], [9.916, 1.776, 4.273], [4.702, 6.344, 8.932], [1.925, 0.627, 2.861], [4.676, 2.035, 3.726], [5.66, 0.95, 6.617], [6.897, 4.646, 4.216], [10.455, 7.125, 5.847], [7.401, 2.554, 2.414], [3.175, 6.688, 3.589], [0.14, 8.595, 2.97], [8.893, 0.068, 1.04], [3.541, 0.284, 8.531], [10.522, 7.259, 0.262], [2.763, 1.562, 5.651], [3.139, 8.352, 10.221], [1.318, 3.292, 3.543], [4.993, 3.254, 8.959], [7.529, 6.908, 9.887]], "O": [[6.344, 8.666, 6.023], [8.079, 4.918, 5.43], [7.355, 7.933, 3.803], [7.319, 4.371, 2.522], [5.613, 2.322, 2.228], [5.969, 5.908, 10.024], [10.339, 8.577, 4.682], [10.325, 0.106, 0.008], [7.616, 10.108, 10.584], [3.61, 2.023, 8.961], [1.704, 4.263, 8.867], [10.58, 5.476, 6.999], [4.909, 10.313, 7.587], [6.151, 9.699, 2.149], [3.817, 5.78, 2.187], [4.518, 1.28, 5.368], [1.23, 7.781, 6.747], [5.379, 0.315, 10.221], [8.104, 1.669, 1.068], [2.369, 0.692, 7.227], [9.907, 9.993, 7.999], [7.348, 0.683, 6.349], [8.283, 2.012, 3.778], [1.945, 0.368, 4.667], [8.175, 5.615, 8.771], [7.21, 8.174, 8.494], [10.282, 5.853, 4.602], [0.118, 3.271, 4.867], [4.02, 8.854, 1.053], [10.031, 7.205, 2.0], [2.575, 9.98, 9.627], [3.919, 3.83, 0.123], [2.993, 2.793, 3.951], [4.319, 8.141, 3.82], [9.24, 7.78, 9.861], [4.465, 4.701, 8.069], [4.89, 8.4, 9.441], [3.861, 0.488, 2.874], [6.997, 7.706, 0.786], [9.014, 9.6, 2.428], [6.163, 2.83, 10.207], [5.831, 5.945, 4.879], [0.138, 5.59, 10.515], [1.142, 9.797, 2.249], [2.13, 1.05, 1.047], [8.998, 7.788, 6.696], [5.998, 2.489, 7.523], [2.963, 5.831, 5.161], [0.537, 1.794, 2.975], [0.422, 2.062, 8.704], [1.567, 7.29, 3.202], [1.34, 8.264, 0.168], [9.892, 0.467, 5.384], [9.07, 3.256, 7.014], [5.712, 3.365, 4.497], [3.039, 6.66, 9.515], [8.3, 1.514, 8.94], [2.566, 3.117, 6.556], [1.118, 4.606, 2.428], [5.021, 7.008, 7.336]], "Y": [[4.323, 4.323, 5.81], [7.28, 6.32, 6.913], [4.12, 1.674, 0.691], [10.01, 4.291, 8.855], [8.303, 9.621, 5.138], [2.219, 5.096, 0.406], [2.124, 5.917, 7.373], [0.867, 9.926, 6.267], [5.534, 4.811, 1.21]]}}, "run_times": ["melt and quench on the learned potential PET-MAD-S 1.6 (with VASP's single points, to correct its pressure), 4 runs (100 atoms): 3,113 to 6,438 s each on 4 vCPUs (AMD EPYC, Intel Xeon).", "r²SCAN+rVV10 relaxation in VASP, 6 runs (100 atoms): 232 to 473 s each on 16 vCPUs (AMD EPYC, Intel Xeon).", "r²SCAN response to a field in VASP, 4 runs (100 atoms): 697 to 1,912 s each on 16 vCPUs (AMD EPYC, Intel Xeon).", "r²SCAN+rVV10 force constants in VASP, 4 runs (100 atoms): 442 to 600 s each on 16 vCPUs (AMD EPYC, Intel Xeon).", "r²SCAN+rVV10 elastic constants in VASP, 6 runs (100 atoms): 632 to 1,257 s each on 16 vCPUs (AMD EPYC, Intel Xeon).", "HSE06 levels in VASP, 4 runs (100 atoms): 106 to 392 s each on 16 vCPUs (AMD EPYC, Intel Xeon).", "r²SCAN optical spectrum in VASP, 4 runs (100 atoms): 426 to 762 s each on 16 vCPUs (AMD EPYC).", "melt and quench on the learned potential PET-MAD-S 1.6, 2 runs (100 atoms): 3,110 to 4,288 s each on 4 vCPUs (AMD EPYC, Intel Xeon)."]}